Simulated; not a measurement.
{"formula": "LiCe2GaS5", "space_group": "Cmc2_1", "property": "band gap", "method": {"name": "HSE06, without phonons or spin–orbit coupling", "program": "dft", "known_error": "We have no test on such magnets, and in our tests on 44 magnetic insulators of 3d metals HSE06 missed the measured gap by 0.7 eV on average."}, "notes": ["The least direct gap is taken within one spin.", "Coordinates of k are in the reciprocal axes of the conventional cell.", "The remaining notes are on the crystal's structure and ground state.", "r²SCAN leaves the 4f electron of trivalent Ce at the Fermi level, which can make an insulator a metal. A partly filled 4f shell has several states in r²SCAN, and a calculation can end in one that is up to 0.1 eV per atom above the lowest.", "r²SCAN can choose the wrong magnetic order, or give one to a crystal that really has none."], "caution": "The crystal's structure or ground state is in some doubt; see the notes after the results.", "values": {"band_gap_eV": 2.04, "gap_type": "indirect", "valence_top_at": "Γ", "conduction_bottom_at": "zone-boundary point k = (0, 1, 0)", "least_direct_gap_eV": 2.29, "least_direct_gap_at": "Γ"}, "structure": {"cell": {"a": 3.887, "b": 17.012, "c": 11.473}, "sites": [["Li", "4a", 0, 0.214, 0], ["Ce", "4a", 0, 0.1228, 0.3353], ["Ce", "4a", 0, 0.1346, 0.713], ["Ga", "4a", 0, 0.4349, 0.5677], ["S", "4a", 0, 0.0437, 0.962], ["S", "4a", 0, 0.2923, 0.351], ["S", "4a", 0, 0.316, 0.6597], ["S", "4a", 0, 0.3568, 0.0175], ["S", "4a", 0, 0.4986, 0.2394]], "relaxed_in": "r²SCAN", "starting_structure": "a calculated one from the Alexandria database"}, "ground_state": {"method": "r²SCAN", "program": "dft", "energy_above_hull_meV_per_atom": 32, "band_gap_eV": 0.41, "magnetic_order": "ferromagnetic", "kind_of_order_is_decided_in_this_method": false}, "notes_on_the_results": {"notes": ["Both edges belong to the majority spin.", "The remaining notes are on the crystal's structure and ground state.", "The magnetic order is undecided, since the lowest states are too close to rank with confidence."]}, "run_times": {"this_property": ["HSE06 single point with band energies, with its SCF unconverged, 2 runs (18 atoms, 20 k-points, bands at 8 k-points, spin-polarised): 2.6 to 2.8 min each on 16 vCPUs (Intel Xeon).", "PBEsol+U single point, with its SCF unconverged (18 atoms, 8 k-points, spin-polarised): 11 min on 4 vCPUs (Intel Xeon).", "PBEsol+U single point, 2 runs (18 atoms, 8 k-points, spin-polarised): 50 s to 2.5 min each on 4 vCPUs (Intel Xeon).", "PBEsol+U search for the lowest filling of the orbitals (18 atoms, 8 k-points, spin-polarised, light settings): 2.8 min on 4 vCPUs (Intel Xeon).", "HSE06 single point with band energies (18 atoms, 20 k-points, bands at 8 k-points, spin-polarised): 13 min on 16 vCPUs (AMD EPYC).", "Together these used 5.9 vCPU-hours."]}}